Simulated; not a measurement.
{"formula": "LaFePoO6", "space_group": "P-31c", "property": "magnetic ordering temperature, exchange couplings and magnons", "method": {"name": "r²SCAN+U (U = 2.5 eV on Fe) fit to collinear orders' energies, with a classical Monte Carlo", "program": "The DFT code and UppASD 6.0.2", "known_error": "On oxides and fluorides with a U it was mostly too low, and came within a quarter of the measured ordering temperature for 7 of 9 in our first test but only 1 of 11 in a second, where it gave 0.1 to 2 times the measured one, and it was far too high for a ferromagnetic iodide."}, "notes": ["The couplings are from the energies of collinear orders, with the relaxed crystal held. 10 runs were made, in cells of up to 36 atoms. The k-meshes have 24 to 48 points.", "The magnons are from linear spin-wave theory without anisotropy.", "The Curie–Weiss temperature is much rougher than an ordering temperature, and can have the wrong sign where couplings compete.", "A coupling's neighbours are the number of such pairs that an atom of its first site has, on average.", "With the same couplings, quantum spins S would have mean-field and Curie–Weiss temperatures (S + 1)/S times as large as these classical ones.", "With a U the couplings and magnons may still be too strong. Classical spins order too low, which can hide that in the temperature.", "The values leave out spin–orbit coupling.", "The remaining notes are on the crystal's structure and ground state.", "Nearly all the compounds of Po from which the hull is built are copies of like elements' compounds, so a missing competing phase is likelier than usual.", "In our tests on oxides, the gap in r²SCAN with a U missed measured ones by 0.5 eV on average, and was about as often too wide as too narrow.", "r²SCAN+U can choose the wrong magnetic order, or give one to a crystal that really has none."], "caution": "Some of these results are doubtful; see the notes after them.", "values": {"neel_temperature_K": 3.0, "mean_field_temperature_K": 5.0, "curie_weiss_temperature_K": -11, "model_keeps_the_order": true, "magnon_bandwidth_meV": 0.8, "fastest_magnon_speed_km_per_s": 0.54, "slowest_magnon_speed_km_per_s": 0.22, "mean_spins_with_what_they_induce_μB": {"Fe": 5.0}, "chief_couplings": [{"pair": "Fe–Fe", "distance_Å": 5.34, "neighbours": 6, "spins": "67% opposed", "J_meV": -0.28}, {"pair": "Fe–Fe", "distance_Å": 6.07, "neighbours": 6, "spins": "33% opposed", "J_meV": -0.05}, {"pair": "Fe–Fe", "distance_Å": 8.08, "neighbours": 6, "spins": "opposed", "J_meV": -0.14}]}, "structure": {"cell": {"a": 5.338, "c": 10.458}, "sites": [["La", "2b", 0, 0, 0], ["Fe", "2c", "1/3", "2/3", 0.25], ["Po", "2d", "2/3", "1/3", 0.25], ["O", "12i", -0.0015, 0.3673, 0.6418]], "relaxed_in": "r²SCAN+U (U = 2.5 eV on Fe)", "starting_structure": "a guess, made by putting other elements into another crystal's structure, with its cell estimated from like compounds, by learned potentials and a fit to DFT's volumes"}, "ground_state": {"method": "r²SCAN+U", "program": "dft", "energy_above_hull_meV_per_atom": 38, "magnetic_order": "antiferromagnetic"}, "notes_on_the_results": {"notes": ["They are fitted to E = −Σ J e·e over pairs of unit vectors, so a positive J favours parallel spins. There are 3 couplings, out to 8.1 Å, which take in those of longer bonds. The fit misses the energies by 0.00 meV per spin, where those energies span 2.0 meV per spin.", "All of one atom's couplings add up to: Fe +1.29 meV. In such a sum each counts as positive where it favours this order. In the model, parallel spins lie 2.0 meV per spin above this order, with the structure held.", "In the model this order is stable against every small turn, so no spiral, canting or other order lies lower.", "Couplings that oppose this order cancel 36% of those that favour it. The Monte Carlo's figure is sensitive to errors in that share."]}, "run_times": {"this_property": ["r²SCAN+U single point, 8 runs (36 atoms, spin-polarised): from 33 s to 61 s (both of those: 24 k-points) on 16 vCPUs (Intel Xeon), summing to 6.2 min.", "r²SCAN+U single point, 2 runs (18 atoms, 48 k-points, spin-polarised): 43 to 59 s each on 4 vCPUs (Intel Xeon).", "UppASD, classical Heisenberg Monte Carlo temperature scan with the model's ground state and spin waves (4 spins and 36 couplings per cell, supercells of some thousands of spins): 23 s on 16 vCPUs (AMD EPYC).", "Together these used 1.9 vCPU-hours."]}}